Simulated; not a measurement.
{"formula": "C16H14K2N6O5", "space_group": "C2", "property": "Raman spectrum", "method": {"name": "harmonic modes at Γ, from force constants by displacements in r²SCAN+rVV10, and Born charges and Raman tensors by perturbation theory in r²SCAN, with Placzek's formula for a powder's areas at 532 nm and 300 K, off resonance", "program": "The DFT code, with our own scripts for the modes, their symmetries and their areas", "known_error": "In our tests on 40 insulators, half of 110 measured Raman lines were met within 1.4%, and nine in ten within 7%; the line of largest area was the one that is measured strongest in 8 of 10 crystals (whose spectra we took from memory), and no efficiency was set against a measured one."}, "notes": ["Strongest means of largest area. Widths aren't calculated, and a narrow line may stand taller.", "Only a few kinds of bond are examined in naming a mode's motion, so it may also stretch others.", "Stability away from Γ wasn't calculated.", "The remaining notes are on the crystal's structure and ground state.", "The gap in r²SCAN+rVV10 is typically 20 to 30% too narrow, by our tests."], "caution": "Some of these results are doubtful; see the notes after them.", "values": {"lines_allowed_by_symmetry": 126, "strongest_line_cm-1": 101, "strongest_line_percent_of_area": 10, "strongest_line_efficiency_1e-9_per_cm_per_sr": 100, "total_efficiency_1e-9_per_cm_per_sr": 1000, "lines": [{"frequency_cm-1": 39, "symmetry": "A", "area_percent_of_strongest": null, "kinetic_energy_and_motion": "C 37%, K 23%, N 21%"}, {"frequency_cm-1": 41, "symmetry": "B", "area_percent_of_strongest": null, "kinetic_energy_and_motion": "C 49%, N 33%; shifts C₈H₆O₂N₃ groups"}, {"frequency_cm-1": 43, "symmetry": "A", "area_percent_of_strongest": null, "kinetic_energy_and_motion": "C 46%, N 23%, O 16%; shifts C₈H₆O₂N₃ groups"}, {"frequency_cm-1": 52, "symmetry": "B", "area_percent_of_strongest": 2, "kinetic_energy_and_motion": "C 58%"}, {"frequency_cm-1": 68, "symmetry": "B", "area_percent_of_strongest": 3, "kinetic_energy_and_motion": "K 37%, O 33%, C 21%"}, {"frequency_cm-1": 70, "symmetry": "A", "area_percent_of_strongest": 19, "kinetic_energy_and_motion": "C 42%, N 22%, O 18%"}, {"frequency_cm-1": 79, "symmetry": "A", "area_percent_of_strongest": 18, "kinetic_energy_and_motion": "C 68%; turns C₈H₆O₂N₃ groups"}, {"frequency_cm-1": 79, "symmetry": "B", "area_percent_of_strongest": 12, "kinetic_energy_and_motion": "C 52%, K 19%, O 16%"}, {"frequency_cm-1": 90, "symmetry": "B", "area_percent_of_strongest": 17, "kinetic_energy_and_motion": "K 28%, C 28%, N 24%"}, {"frequency_cm-1": 95, "symmetry": "A", "area_percent_of_strongest": 58, "kinetic_energy_and_motion": "C 40%, K 31%"}, {"frequency_cm-1": 101, "symmetry": "B", "area_percent_of_strongest": 100, "kinetic_energy_and_motion": "C 48%, N 26%"}, {"frequency_cm-1": 104, "symmetry": "A", "area_percent_of_strongest": 52, "kinetic_energy_and_motion": "C 47%, N 27%; bends C₈H₆O₂N₃ groups"}, {"frequency_cm-1": 115, "symmetry": "A", "area_percent_of_strongest": 91, "kinetic_energy_and_motion": "O 32%, C 30%, N 19%"}, {"frequency_cm-1": 118, "symmetry": "B", "area_percent_of_strongest": 11, "kinetic_energy_and_motion": "O 49%, K 21%, C 15%"}, {"frequency_cm-1": 127, "symmetry": "A", "area_percent_of_strongest": 19, "kinetic_energy_and_motion": "O 46%, K 35%"}, {"frequency_cm-1": 135, "symmetry": "B", "area_percent_of_strongest": 1, "kinetic_energy_and_motion": "O 66%, K 21%"}, {"frequency_cm-1": 151, "symmetry": "A", "area_percent_of_strongest": 13, "kinetic_energy_and_motion": "K 52%, O 36%"}, {"frequency_cm-1": 151, "symmetry": "B", "area_percent_of_strongest": 10, "kinetic_energy_and_motion": "O 72%, K 17%"}, {"frequency_cm-1": 153, "symmetry": "A", "area_percent_of_strongest": 10, "kinetic_energy_and_motion": "O 54%, K 35%"}, {"frequency_cm-1": 166, "symmetry": "B", "area_percent_of_strongest": 3, "kinetic_energy_and_motion": "O 41%, K 39%"}, {"frequency_cm-1": 173, "symmetry": "A", "area_percent_of_strongest": 7, "kinetic_energy_and_motion": "O 47%, K 44%"}, {"frequency_cm-1": 187, "symmetry": "B", "area_percent_of_strongest": 2, "kinetic_energy_and_motion": "O 42%, K 23%, C 21%"}, {"frequency_cm-1": 202, "symmetry": "B", "area_percent_of_strongest": 2, "kinetic_energy_and_motion": "O 59%, K 35%"}, {"frequency_cm-1": 208, "symmetry": "A", "area_percent_of_strongest": 10, "kinetic_energy_and_motion": "C 39%, O 34%; bends C₈H₆O₂N₃ groups"}, {"frequency_cm-1": 242, "symmetry": "B", "area_percent_of_strongest": 3, "kinetic_energy_and_motion": "C 43%, O 32%, H 16%; bends C₈H₆O₂N₃ groups"}, {"frequency_cm-1": 249, "symmetry": "B", "area_percent_of_strongest": 1, "kinetic_energy_and_motion": "C 61%, N 18%, H 17%; bends C₈H₆O₂N₃ groups"}, {"frequency_cm-1": 250, "symmetry": "A", "area_percent_of_strongest": 2, "kinetic_energy_and_motion": "C 57%, N 28%; bends C₈H₆O₂N₃ groups"}, {"frequency_cm-1": 251, "symmetry": "A", "area_percent_of_strongest": 4, "kinetic_energy_and_motion": "C 51%, H 33%; bends C₈H₆O₂N₃ groups"}, {"frequency_cm-1": 257, "symmetry": "B", "area_percent_of_strongest": "<1", "kinetic_energy_and_motion": "C 47%, N 23%, H 22%; bends C₈H₆O₂N₃ groups"}, {"frequency_cm-1": 271, "symmetry": "A", "area_percent_of_strongest": 1, "kinetic_energy_and_motion": "O 47%, C 23%"}, {"frequency_cm-1": 370, "symmetry": "B", "area_percent_of_strongest": "<1", "kinetic_energy_and_motion": "O 39%, N 37%, C 19%; bends C₈H₆O₂N₃ groups"}, {"frequency_cm-1": 374, "symmetry": "A", "area_percent_of_strongest": "<1", "kinetic_energy_and_motion": "O 39%, N 36%, C 19%; bends C₈H₆O₂N₃ groups"}, {"frequency_cm-1": 403, "symmetry": "B", "area_percent_of_strongest": "<1", "kinetic_energy_and_motion": "O 41%, C 27%, N 26%; bends C₈H₆O₂N₃ groups"}, {"frequency_cm-1": 404, "symmetry": "A", "area_percent_of_strongest": 8, "kinetic_energy_and_motion": "O 42%, C 27%, N 25%; bends C₈H₆O₂N₃ groups"}, {"frequency_cm-1": 435, "symmetry": "B", "area_percent_of_strongest": "<1", "kinetic_energy_and_motion": "C 68%, H 29%; bends C₈H₆O₂N₃ groups"}, {"frequency_cm-1": 436, "symmetry": "A", "area_percent_of_strongest": "<1", "kinetic_energy_and_motion": "C 68%, H 28%; bends C₈H₆O₂N₃ groups"}, {"frequency_cm-1": 477, "symmetry": "B", "area_percent_of_strongest": "<1", "kinetic_energy_and_motion": "C 43%, N 33%, H 20%; bends C₈H₆O₂N₃ groups"}, {"frequency_cm-1": 477, "symmetry": "A", "area_percent_of_strongest": 1, "kinetic_energy_and_motion": "C 43%, N 33%, H 20%; bends C₈H₆O₂N₃ groups"}, {"frequency_cm-1": 541, "symmetry": "B", "area_percent_of_strongest": "<1", "kinetic_energy_and_motion": "C 63%, N 20%; bends C₈H₆O₂N₃ groups"}, {"frequency_cm-1": 541, "symmetry": "A", "area_percent_of_strongest": 3, "kinetic_energy_and_motion": "C 63%, N 20%; bends C₈H₆O₂N₃ groups"}, {"frequency_cm-1": 590, "symmetry": "B", "area_percent_of_strongest": 1, "kinetic_energy_and_motion": "C 58%, H 19%; bends C₈H₆O₂N₃ groups"}, {"frequency_cm-1": 590, "symmetry": "A", "area_percent_of_strongest": 1, "kinetic_energy_and_motion": "C 58%, H 18%; bends C₈H₆O₂N₃ groups"}, {"frequency_cm-1": 596, "symmetry": "B", "area_percent_of_strongest": "<1", "kinetic_energy_and_motion": "C 66%, H 17%, N 15%; bends C₈H₆O₂N₃ groups"}, {"frequency_cm-1": 597, "symmetry": "A", "area_percent_of_strongest": 2, "kinetic_energy_and_motion": "C 67%, H 17%, N 15%; bends C₈H₆O₂N₃ groups"}, {"frequency_cm-1": 628, "symmetry": "B", "area_percent_of_strongest": 3, "kinetic_energy_and_motion": "C 65%; bends C₈H₆O₂N₃ groups"}, {"frequency_cm-1": 628, "symmetry": "A", "area_percent_of_strongest": 2, "kinetic_energy_and_motion": "C 66%; bends C₈H₆O₂N₃ groups"}, {"frequency_cm-1": 644, "symmetry": "B", "area_percent_of_strongest": 1, "kinetic_energy_and_motion": "H 97%; turns H₂O groups"}, {"frequency_cm-1": 672, "symmetry": "A", "area_percent_of_strongest": 1, "kinetic_energy_and_motion": "N 45%, C 27%, O 19%; bends C₈H₆O₂N₃ groups"}, {"frequency_cm-1": 672, "symmetry": "B", "area_percent_of_strongest": "<1", "kinetic_energy_and_motion": "N 48%, C 26%, O 18%; bends C₈H₆O₂N₃ groups"}, {"frequency_cm-1": 699, "symmetry": "A", "area_percent_of_strongest": 1, "kinetic_energy_and_motion": "N 41%, C 28%, H 17%; bends C₈H₆O₂N₃ groups"}, {"frequency_cm-1": 702, "symmetry": "B", "area_percent_of_strongest": "<1", "kinetic_energy_and_motion": "N 40%, C 32%, O 18%; bends C₈H₆O₂N₃ groups"}, {"frequency_cm-1": 744, "symmetry": "A", "area_percent_of_strongest": "<1", "kinetic_energy_and_motion": "H 84%; turns H₂O groups"}, {"frequency_cm-1": 759, "symmetry": "A", "area_percent_of_strongest": 3, "kinetic_energy_and_motion": "H 69%, C 29%; bends C₈H₆O₂N₃ groups"}, {"frequency_cm-1": 768, "symmetry": "B", "area_percent_of_strongest": "<1", "kinetic_energy_and_motion": "H 67%, C 31%; bends C₈H₆O₂N₃ groups"}, {"frequency_cm-1": 785, "symmetry": "B", "area_percent_of_strongest": "<1", "kinetic_energy_and_motion": "H 73%, C 20%; turns H₂O groups"}, {"frequency_cm-1": 787, "symmetry": "A", "area_percent_of_strongest": "<1", "kinetic_energy_and_motion": "C 76%; bends C₈H₆O₂N₃ groups"}, {"frequency_cm-1": 789, "symmetry": "B", "area_percent_of_strongest": "<1", "kinetic_energy_and_motion": "C 58%, H 33%; bends C₈H₆O₂N₃ groups"}, {"frequency_cm-1": 797, "symmetry": "B", "area_percent_of_strongest": 6, "kinetic_energy_and_motion": "C 67%, N 20%; stretches C–C symmetrically"}, {"frequency_cm-1": 798, "symmetry": "A", "area_percent_of_strongest": 41, "kinetic_energy_and_motion": "C 67%, N 19%; stretches C–C symmetrically"}, {"frequency_cm-1": 816, "symmetry": "A", "area_percent_of_strongest": 1, "kinetic_energy_and_motion": "C 63%, N 23%; bends C₈H₆O₂N₃ groups"}, {"frequency_cm-1": 817, "symmetry": "B", "area_percent_of_strongest": "<1", "kinetic_energy_and_motion": "C 62%, N 22%; bends C₈H₆O₂N₃ groups"}, {"frequency_cm-1": 875, "symmetry": "B", "area_percent_of_strongest": "<1", "kinetic_energy_and_motion": "H 69%, C 30%; bends C₈H₆O₂N₃ groups"}, {"frequency_cm-1": 875, "symmetry": "A", "area_percent_of_strongest": "<1", "kinetic_energy_and_motion": "H 69%, C 30%; bends C₈H₆O₂N₃ groups"}, {"frequency_cm-1": 912, "symmetry": "B", "area_percent_of_strongest": 3, "kinetic_energy_and_motion": "C 46%, O 44%; stretches C–C"}, {"frequency_cm-1": 913, "symmetry": "A", "area_percent_of_strongest": 18, "kinetic_energy_and_motion": "O 45%, C 45%; stretches C–C"}, {"frequency_cm-1": 930, "symmetry": "B", "area_percent_of_strongest": "<1", "kinetic_energy_and_motion": "C 50%, N 35%; bends C₈H₆O₂N₃ groups"}, {"frequency_cm-1": 930, "symmetry": "A", "area_percent_of_strongest": 2, "kinetic_energy_and_motion": "C 50%, N 36%; bends C₈H₆O₂N₃ groups"}, {"frequency_cm-1": 954, "symmetry": "A", "area_percent_of_strongest": 2, "kinetic_energy_and_motion": "H 72%, C 27%; bends C₈H₆O₂N₃ groups"}, {"frequency_cm-1": 960, "symmetry": "B", "area_percent_of_strongest": "<1", "kinetic_energy_and_motion": "H 73%, C 26%; bends C₈H₆O₂N₃ groups"}, {"frequency_cm-1": 978, "symmetry": "A", "area_percent_of_strongest": 7, "kinetic_energy_and_motion": "C 51%, N 25%, H 22%; bends C₈H₆O₂N₃ groups"}, {"frequency_cm-1": 978, "symmetry": "B", "area_percent_of_strongest": 1, "kinetic_energy_and_motion": "C 50%, N 25%, H 22%; bends C₈H₆O₂N₃ groups"}, {"frequency_cm-1": 998, "symmetry": "B", "area_percent_of_strongest": "<1", "kinetic_energy_and_motion": "H 77%, C 23%; bends C₈H₆O₂N₃ groups"}, {"frequency_cm-1": 1004, "symmetry": "A", "area_percent_of_strongest": "<1", "kinetic_energy_and_motion": "H 78%, C 22%; bends C₈H₆O₂N₃ groups"}, {"frequency_cm-1": 1023, "symmetry": "B", "area_percent_of_strongest": "<1", "kinetic_energy_and_motion": "C 55%, H 44%; stretches C–C"}, {"frequency_cm-1": 1025, "symmetry": "A", "area_percent_of_strongest": 17, "kinetic_energy_and_motion": "C 55%, H 45%; stretches C–C"}, {"frequency_cm-1": 1110, "symmetry": "B", "area_percent_of_strongest": "<1", "kinetic_energy_and_motion": "N 55%, H 27%, C 18%"}, {"frequency_cm-1": 1112, "symmetry": "A", "area_percent_of_strongest": "<1", "kinetic_energy_and_motion": "N 59%, H 23%, C 17%"}, {"frequency_cm-1": 1132, "symmetry": "B", "area_percent_of_strongest": 1, "kinetic_energy_and_motion": "C 42%, H 40%, N 17%; bends C₈H₆O₂N₃ groups"}, {"frequency_cm-1": 1135, "symmetry": "A", "area_percent_of_strongest": 11, "kinetic_energy_and_motion": "C 53%, H 27%, N 20%"}, {"frequency_cm-1": 1146, "symmetry": "B", "area_percent_of_strongest": "<1", "kinetic_energy_and_motion": "H 57%, C 29%; bends C₈H₆O₂N₃ groups"}, {"frequency_cm-1": 1158, "symmetry": "A", "area_percent_of_strongest": 15, "kinetic_energy_and_motion": "H 69%, C 24%; bends C₈H₆O₂N₃ groups"}, {"frequency_cm-1": 1190, "symmetry": "A", "area_percent_of_strongest": 9, "kinetic_energy_and_motion": "H 66%, C 22%; bends C₈H₆O₂N₃ groups"}, {"frequency_cm-1": 1191, "symmetry": "B", "area_percent_of_strongest": 1, "kinetic_energy_and_motion": "H 65%, C 23%; bends C₈H₆O₂N₃ groups"}, {"frequency_cm-1": 1257, "symmetry": "B", "area_percent_of_strongest": 8, "kinetic_energy_and_motion": "N 54%, H 26%, C 20%"}, {"frequency_cm-1": 1258, "symmetry": "A", "area_percent_of_strongest": 15, "kinetic_energy_and_motion": "N 54%, H 28%, C 18%"}, {"frequency_cm-1": 1284, "symmetry": "B", "area_percent_of_strongest": 2, "kinetic_energy_and_motion": "C 45%, N 34%, H 21%"}, {"frequency_cm-1": 1285, "symmetry": "A", "area_percent_of_strongest": 3, "kinetic_energy_and_motion": "C 45%, N 34%, H 21%"}, {"frequency_cm-1": 1315, "symmetry": "B", "area_percent_of_strongest": 2, "kinetic_energy_and_motion": "H 54%, C 26%, N 19%; bends C₈H₆O₂N₃ groups"}, {"frequency_cm-1": 1316, "symmetry": "A", "area_percent_of_strongest": 3, "kinetic_energy_and_motion": "H 54%, C 25%, N 21%; bends C₈H₆O₂N₃ groups"}, {"frequency_cm-1": 1318, "symmetry": "B", "area_percent_of_strongest": 3, "kinetic_energy_and_motion": "H 75%, C 21%; bends C₈H₆O₂N₃ groups"}, {"frequency_cm-1": 1318, "symmetry": "A", "area_percent_of_strongest": 9, "kinetic_energy_and_motion": "H 75%, C 21%; bends C₈H₆O₂N₃ groups"}, {"frequency_cm-1": 1334, "symmetry": "B", "area_percent_of_strongest": 2, "kinetic_energy_and_motion": "H 47%, N 34%, C 19%; bends C₈H₆O₂N₃ groups"}, {"frequency_cm-1": 1334, "symmetry": "A", "area_percent_of_strongest": 9, "kinetic_energy_and_motion": "H 47%, N 32%, C 21%; bends C₈H₆O₂N₃ groups"}, {"frequency_cm-1": 1389, "symmetry": "B", "area_percent_of_strongest": 4, "kinetic_energy_and_motion": "C 48%, O 38%; stretches C–O symmetrically"}, {"frequency_cm-1": 1402, "symmetry": "A", "area_percent_of_strongest": 7, "kinetic_energy_and_motion": "C 48%, O 36%; stretches C–O symmetrically"}, {"frequency_cm-1": 1422, "symmetry": "B", "area_percent_of_strongest": "<1", "kinetic_energy_and_motion": "C 74%, H 20%; stretches C–C antisymmetrically"}, {"frequency_cm-1": 1423, "symmetry": "A", "area_percent_of_strongest": 25, "kinetic_energy_and_motion": "C 68%, H 24%; stretches C–C antisymmetrically"}, {"frequency_cm-1": 1429, "symmetry": "A", "area_percent_of_strongest": 5, "kinetic_energy_and_motion": "C 42%, H 41%, N 17%"}, {"frequency_cm-1": 1429, "symmetry": "B", "area_percent_of_strongest": 5, "kinetic_energy_and_motion": "H 43%, C 37%, N 19%"}, {"frequency_cm-1": 1440, "symmetry": "B", "area_percent_of_strongest": "<1", "kinetic_energy_and_motion": "H 49%, N 25%, C 22%"}, {"frequency_cm-1": 1440, "symmetry": "A", "area_percent_of_strongest": 2, "kinetic_energy_and_motion": "H 47%, N 25%, C 24%"}, {"frequency_cm-1": 1481, "symmetry": "A", "area_percent_of_strongest": 9, "kinetic_energy_and_motion": "C 59%, H 29%"}, {"frequency_cm-1": 1481, "symmetry": "B", "area_percent_of_strongest": 2, "kinetic_energy_and_motion": "C 59%, H 31%"}, {"frequency_cm-1": 1519, "symmetry": "B", "area_percent_of_strongest": "<1", "kinetic_energy_and_motion": "C 68%, H 23%"}, {"frequency_cm-1": 1523, "symmetry": "A", "area_percent_of_strongest": 6, "kinetic_energy_and_motion": "C 67%, H 25%"}, {"frequency_cm-1": 1616, "symmetry": "A", "area_percent_of_strongest": 13, "kinetic_energy_and_motion": "C 91%; stretches C–C"}, {"frequency_cm-1": 1617, "symmetry": "B", "area_percent_of_strongest": 6, "kinetic_energy_and_motion": "C 91%; stretches C–C"}, {"frequency_cm-1": 1623, "symmetry": "B", "area_percent_of_strongest": "<1", "kinetic_energy_and_motion": "C 71%, O 27%; stretches C–O antisymmetrically"}, {"frequency_cm-1": 1636, "symmetry": "A", "area_percent_of_strongest": 2, "kinetic_energy_and_motion": "C 68%, O 26%; stretches C–O antisymmetrically"}, {"frequency_cm-1": 1642, "symmetry": "B", "area_percent_of_strongest": "<1", "kinetic_energy_and_motion": "C 90%; stretches C–C"}, {"frequency_cm-1": 1643, "symmetry": "A", "area_percent_of_strongest": 1, "kinetic_energy_and_motion": "C 89%; stretches C–C"}, {"frequency_cm-1": 1703, "symmetry": "A", "area_percent_of_strongest": "<1", "kinetic_energy_and_motion": "H 88%; bends H₂O groups"}, {"frequency_cm-1": 3061, "symmetry": "A", "area_percent_of_strongest": 25, "kinetic_energy_and_motion": "H 95%; stretches C–H symmetrically"}, {"frequency_cm-1": 3061, "symmetry": "B", "area_percent_of_strongest": 8, "kinetic_energy_and_motion": "H 95%; stretches C–H symmetrically"}, {"frequency_cm-1": 3121, "symmetry": "B", "area_percent_of_strongest": 2, "kinetic_energy_and_motion": "H 90%; stretches C–H antisymmetrically"}, {"frequency_cm-1": 3121, "symmetry": "A", "area_percent_of_strongest": 10, "kinetic_energy_and_motion": "H 90%; stretches C–H antisymmetrically"}, {"frequency_cm-1": 3154, "symmetry": "B", "area_percent_of_strongest": "<1", "kinetic_energy_and_motion": "H 92%; stretches C–H"}, {"frequency_cm-1": 3154, "symmetry": "A", "area_percent_of_strongest": 9, "kinetic_energy_and_motion": "H 92%; stretches C–H"}, {"frequency_cm-1": 3159, "symmetry": "B", "area_percent_of_strongest": 4, "kinetic_energy_and_motion": "H 92%; stretches C–H"}, {"frequency_cm-1": 3160, "symmetry": "A", "area_percent_of_strongest": 21, "kinetic_energy_and_motion": "H 92%; stretches C–H"}, {"frequency_cm-1": 3170, "symmetry": "B", "area_percent_of_strongest": 6, "kinetic_energy_and_motion": "H 92%; stretches C–H"}, {"frequency_cm-1": 3171, "symmetry": "A", "area_percent_of_strongest": 13, "kinetic_energy_and_motion": "H 92%; stretches C–H"}, {"frequency_cm-1": 3176, "symmetry": "A", "area_percent_of_strongest": 55, "kinetic_energy_and_motion": "H 91%; stretches C–H"}, {"frequency_cm-1": 3177, "symmetry": "B", "area_percent_of_strongest": 3, "kinetic_energy_and_motion": "H 91%; stretches C–H"}, {"frequency_cm-1": 3423, "symmetry": "A", "area_percent_of_strongest": 17, "kinetic_energy_and_motion": "H 96%; stretches O–H symmetrically"}, {"frequency_cm-1": 3444, "symmetry": "B", "area_percent_of_strongest": 6, "kinetic_energy_and_motion": "H 92%; stretches O–H antisymmetrically"}], "optical_modes_by_where_symmetry_allows_them": {"Raman and infrared": "63A + 63B"}, "mean_electronic_permittivity": 2.68}, "structure": {"cell": {"a": 11.877, "b": 4.532, "c": 17.212, "beta": 106.69}, "sites": [["K", "4c", 0.1185, -0.0122, 0.9302], ["C", "4c", 0.0072, 0.7116, 0.3872], ["C", "4c", 0.0297, 0.8861, 0.3263], ["C", "4c", 0.0978, 0.5344, 0.4312], ["C", "4c", 0.1403, 0.8798, 0.312], ["C", "4c", 0.1925, 0.9543, 0.1283], ["C", "4c", 0.212, 0.1414, 0.2056], ["C", "4c", 0.2085, 0.5306, 0.4161], ["C", "4c", 0.2326, 0.7027, 0.3564], ["O", "2a", 0, 0.3696, 0], ["O", "4c", 0.1082, 0.7758, 0.1118], ["O", "4c", 0.2365, 0.5003, 0.9119], ["N", "4c", 0.021, 0.1909, 0.228], ["N", "4c", 0.0404, 0.0805, 0.7274], ["N", "4c", 0.1301, 0.0757, 0.2508], ["H", "4c", 0.0485, 0.5034, 0.0409], ["H", "4c", 0.0779, 0.7132, 0.6014], ["H", "4c", 0.0848, 0.3916, 0.4784], ["H", "4c", 0.2024, 0.374, 0.1886], ["H", "4c", 0.1835, 0.1964, 0.6567], ["H", "4c", 0.1987, 0.6042, 0.7557], ["H", "4c", 0.2239, 0.8877, 0.547]], "relaxed_in": "r²SCAN+rVV10", "starting_structure": "a measured one from the Crystallography Open Database"}, "ground_state": {"method": "r²SCAN+rVV10", "program": "dft", "energy_above_hull_meV_per_atom": 212, "magnetic_order": "none"}, "notes_on_the_results": {"notes": ["Its lines under 50 cm⁻¹ aren't counted among the strongest, in the shares or in the efficiencies. They lie close to the laser's own line, and their areas go nearly as the inverse square of an unsure frequency. As calculated, and in percent of the strongest line above 50 cm⁻¹, those areas are 30 at 39, 6 at 41 and 10 at 43 cm⁻¹.", "The line at 115 cm⁻¹ is 91% as strong as the strongest, so a small error could make them change places.", "In the vibration at 101 cm⁻¹, with the largest move of an atom taken as 0.1 Å, the first-order changes of length include −0.03 to +0.03 Å for K–N (2.90 to 3.37 Å long, and changing most at 3.37).", "For the three strongest lines above 50 cm⁻¹, the sites with at least 15% of the kinetic energy are: C8 (20%) and N2 (18%) in the B line at 101 cm⁻¹; O2 (20%) in the A line at 115 cm⁻¹; K (31%) in the A line at 95 cm⁻¹. An element's sites are numbered in the structure's order.", "Polar modes are given at their transverse frequencies, with only the Raman area that is scattered within about 15 cm⁻¹ of those. Their longitudinal and oblique waves scatter at other frequencies, up to 3459 cm⁻¹, and are left out of the lines, the total and the shares.", "The remaining notes are on the crystal's structure and ground state.", "Its volume ends 7% smaller than in the measured structure from which it began. The calculation leaves out thermal and zero-point expansion."]}, "run_times": {"this_property": ["r²SCAN+rVV10 finite-difference Γ-point phonons with their ground state (43 atoms, 25 k-points): 17 min on 16 vCPUs (Intel Xeon).", "r²SCAN DFPT permittivity and Born charges with their ground state (43 atoms, 25 k-points, further k-points of its own for the field's response): 15 s on 16 vCPUs (AMD EPYC).", "r²SCAN DFPT Raman tensors and χ⁽²⁾ with their ground state (43 atoms, 16 k-points, further k-points of its own for the field's response): 3.1 min on 16 vCPUs (Intel Xeon).", "Together these used 5.4 vCPU-hours."]}}